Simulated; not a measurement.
{"formula": "Ba8AsP3Br4", "space_group": "R-3m", "property": "effective masses", "method": {"name": "r²SCAN+rVV10 without spin–orbit coupling or phonons, as the bare bands' conductivity masses, averaged over each edge's carriers at 300 K", "program": "The DFT code and BoltzTraP2 26.3.1", "known_error": "We have no test on bands as narrow as its holes', whose masses depend strongly on the functional, and whose real carriers often hop as small polarons, while in our tests the electrons' masses of 12 semiconductors were 8% off HSE06's."}, "notes": ["A carrier's mass is the harmonic mean over directions.", "The distance to the next band is the least at one k-point, among the states within 0.1 eV of the edge.", "Spin–orbit coupling splits a degenerate valence top, and can make the holes' density-of-states mass lighter.", "The calculated cell is nearly 4 copies of a smaller one. That folds the bands, so the next band can be the same one, brought from another wavevector.", "The remaining notes are on the crystal's structure and ground state.", "The gap in r²SCAN+rVV10 is typically 20 to 30% too narrow, by our tests."], "values": {"electron_mass_mₑ": 0.47, "electron_masses_by_direction_mₑ": {"in the ab plane": 0.47, "along c": 0.48}, "electron_density_of_states_mass_mₑ": 1.1, "effective_density_of_conduction_states_at_300_K_per_cm3": 2.9e+19, "distance_to_the_next_conduction_band_eV": 0.0, "hole_mass_mₑ": 4.5, "hole_masses_by_direction_mₑ": {"in the ab plane": 3.5, "along c": 9.6}, "hole_density_of_states_mass_mₑ": 7.2, "effective_density_of_valence_states_at_300_K_per_cm3": 4.8e+20, "distance_to_the_next_valence_band_eV": 0.0}, "structure": {"cell": {"a": 9.394, "c": 23.334}, "sites": [["Ba", "6c", 0, 0, 0.2615], ["Ba", "18h", 0.165, 0.835, 0.5944], ["As", "3a", 0, 0, 0], ["P", "9e", 0.5, 0, 0], ["Br", "3b", 0, 0, 0.5], ["Br", "9d", 0.5, 0, 0.5]], "relaxed_in": "r²SCAN+rVV10", "starting_structure": "a calculated one from the Alexandria database"}, "ground_state": {"method": "r²SCAN+rVV10", "program": "dft", "energy_above_hull_meV_per_atom": 1, "magnetic_order": "none"}, "notes_on_the_results": {"notes": ["Three bands meet at the conduction bottom, to within 5 meV.", "Two bands meet at the valence top, to within 5 meV."]}, "run_times": {"this_property": ["r²SCAN+rVV10 single point with band energies, 6 runs (16 atoms, 16 k-points): from 5 s (bands at 16 k-points) to 71 s (bands at 320 k-points) on 16 vCPUs, summing to 2.5 min.", "BoltzTraP2, band interpolation and Boltzmann transport (16 atoms, 11 bands, 334 irreducible k-points): 9 s on 4 vCPUs (AMD EPYC).", "Together these used 41 vCPU-minutes."]}}